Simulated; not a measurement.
{"formula": "Pr2(C2O4)3·6H2O", "space_group": "P2_1/c", "property": "relaxed structure and formation energy", "method": {"name": "r²SCAN+rVV10", "program": "our DFT code", "known_error": "On molecular and organic crystals with hydrogen in our tests, none with a Hubbard U, it put 14 formation energies 0.1 eV per atom below their measured enthalpies, and made volumes 5% too small, on average. Its competing phases and elements may have used any of our builds. Put on one zero, their energies agreed within 0.13 meV per atom in nine of ten, but about one magnetic run in fifty ended in another state."}, "notes": ["The hull is built from a list of measured and predicted phases of these elements, in the same method. Most of those were relaxed by a learned potential and then loosely by DFT, which in a few left the potential's cell as it was.", "The formation energy leaves out zero-point energy, which matters with so much hydrogen.", "A label such as H1 counts that element's sites, in the structure's order.", "The formation energy is relative to double hcp Pr, H₂ molecules, graphite and O₂ molecules.", "Pr is calculated as trivalent, with its 4f electrons held in the core, so their moment and levels are left out. Its PAW file is pslibrary's, regenerated with an added f projector that was set by agreement with VASP.", "Holding 4f in the core leaves false steps in formation energy from one lanthanide to the next. In our tests against measurement, and relative to La₂O₃, the sesquioxides in plain r²SCAN are bound too weakly by 0.4 eV for each Pr, 0.25 for Nd and 0.1 for Sm, and too strongly by up to 0.1 for Tb to Er and 0.2 for Tm. Gd's and Lu's, with 4f in the valence, are 0.15 and 0.2 too weak on that scale. The steps are smaller in alloys. The energy above the hull mostly cancels these steps. A frozen 4f shell overstates the lanthanides' contraction. In our r²SCAN tests against measured cells, insulators' volumes were typically 2% too large with Pr or Nd and 1 to 2% too small with Dy to Tm, against 0.5% too large with Y, La or Lu. Pr's filled 4f level can really lie above the anions' bands, and narrow the gap greatly. Pr₂O₃'s measured optical gap is 3.9 eV (quoted by Boust et al., arXiv:2110.00400), while in our test HSE06 gave 5.3 with Pr's 4f shell frozen.", "The gap in r²SCAN+rVV10 is usually too narrow, unless a real 4f level lies inside it."], "values": {"formation_energy_eV_per_atom": -1.538, "energy_above_hull_meV_per_atom": 29, "band_gap_eV": 3.92, "gap_is_direct": true, "least_direct_gap_eV": 3.92, "density_g_per_cm3": 2.75, "volume_Å3_per_atom": 10.38, "magnetic_order_without_4f_moments": "none", "dimensions_of_bonding": 3, "is_polar": false, "nearest_neighbours_Å": {"H–O": 0.98, "C–O": 1.24, "Pr–O": 2.44}, "neighbours": {"Pr": "9 O at 2.44 to 2.60 Å [1 more O at 3.35 Å]", "H1, H2, H4, H5 and H6": "1 O at 0.98 Å, facing 1 O at 1.76 to 1.88 Å (O–H···O 156 to 175°)", "H3": "1 O at 0.99 Å, facing 1 O at 1.72 Å (O–H···O 178°)", "C1, C2 and C3": "2 O at 1.24 to 1.27 Å (124 to 127° apart) and 1 C at 1.55 Å", "O1, O3, O4, O7 and O9": "1 C at 1.24 to 1.26 Å and 1 Pr at 2.44 to 2.55 Å", "O2": "1 C at 1.27 Å and 2 Pr at 2.54 and 2.55 Å", "O5 and O6": "2 H at 0.98 to 0.99 Å (106 to 110° apart) and 1 Pr at 2.52 to 2.60 Å", "O8": "2 H at 0.98 Å (105° apart)"}, "lowest_mixture_of_other_formulas": [{"formula": "H2O", "space_group": "R-3", "share_of_atoms": 0.474, "formation_energy_eV_per_atom": -1.067, "structure_is_from": "the Materials Project"}, {"formula": "Pr2(CO3)3", "space_group": "I2_13", "share_of_atoms": 0.368, "formation_energy_eV_per_atom": -2.436, "structure_is_by_analogy": true}, {"formula": "CO2", "space_group": "Pa-3", "share_of_atoms": 0.118, "formation_energy_eV_per_atom": -1.384, "structure_is_from": "the Materials Project"}, {"formula": "C", "share_of_atoms": 0.04}], "energy_above_that_mixture_meV_per_atom": 29}, "measured": ["Measured at 298 K: a = 9.883 Å, b = 8.281 Å, c = 10.182 Å and β = 99.05° (Chen et al., Acta Crystallographica E, 2009; COD 2224710). The relaxed volume is 4.2% smaller. In the measured cell, the relaxed fractional coordinates put every atom but H within 0.17 Å of its measured place, and every H within 0.30 Å. A measured place of H is often rough, above all where it was found with X-rays, which hardly see H and put it too near the atom that it is bonded to.", "Measured: volume 10.83 Å³/atom (298 K, diffraction)."], "structure": {"cell": {"a": 9.855, "b": 8.006, "c": 10.101, "beta": 98.24}, "sites": [["Pr", "4e", 0.1856, 0.1027, 0.4397], ["H", "4e", 0.1328, 0.7258, 0.4769], ["H", "4e", 0.2555, 0.0792, 0.103], ["H", "4e", 0.2663, 0.7238, 0.4025], ["H", "4e", 0.3761, 0.5088, 0.4229], ["H", "4e", 0.406, 0.1398, 0.097], ["H", "4e", 0.3885, 0.5669, 0.2781], ["C", "4e", 0.023, 0.5828, 0.6657], ["C", "4e", 0.0835, 0.0888, 0.736], ["C", "4e", 0.4928, 0.522, 0.0735], ["O", "4e", 0.0047, 0.1699, 0.9381], ["O", "4e", 0.0557, 0.0081, 0.6277], ["O", "4e", 0.1273, 0.4949, 0.698], ["O", "4e", 0.1879, 0.175, 0.7663], ["O", "4e", 0.185, 0.7113, 0.918], ["O", "4e", 0.3137, 0.1356, 0.0455], ["O", "4e", 0.3762, -0.0036, 0.6077], ["O", "4e", 0.4034, 0.604, 0.3719], ["O", "4e", 0.4025, 0.0724, 0.3526]], "relaxed_in": "r²SCAN+rVV10", "before_relaxation": {"source": "a measured one from the Crystallography Open Database", "space_group": "P2_1/c", "cell": {"a": 9.883, "b": 8.281, "c": 10.182, "beta": 99.05}, "sites": [["Pr", "4e", 0.185, 0.0984, 0.4371], ["H", "4e", 0.153, 0.75, 0.49], ["H", "4e", 0.252, 0.107, 0.089], ["H", "4e", 0.255, 0.74, 0.406], ["H", "4e", 0.37, 0.534, 0.427], ["H", "4e", 0.3907, 0.142, 0.076], ["H", "4e", 0.393, 0.566, 0.2945], ["C", "4e", 0.0222, 0.595, 0.6709], ["C", "4e", 0.0829, 0.1032, 0.7319], ["C", "4e", 0.4946, 0.5165, 0.0739], ["O", "4e", 0.0042, 0.1833, 0.9302], ["O", "4e", 0.0564, 0.0198, 0.6261], ["O", "4e", 0.1229, 0.5055, 0.7009], ["O", "4e", 0.1838, 0.1908, 0.761], ["O", "4e", 0.1928, 0.7047, 0.9324], ["O", "4e", 0.3072, 0.145, 0.0421], ["O", "4e", 0.3801, 0.009, 0.6076], ["O", "4e", 0.3963, 0.5983, 0.3724], ["O", "4e", 0.4011, 0.0665, 0.3529]]}}, "notes_on_the_results": {"notes": ["DFT reaches this structure both by itself and after a learned potential has taken the relaxation's first steps. No distortion of lower symmetry was looked for, except any that an order of spins or orbitals brings, so the crystal may be unstable against one.", "Through its 9 O, Pr shares an edge with 1 Pr. That count leaves out C.", "Another structure of this formula, a measured one (COD 2223170) in space group P-1, lies 3 meV per atom above the crystal, which counts as a tie, and its volume is about 2% smaller.", "The relaxed crystal is itself among the listed phases, one from the Materials Project, and the Materials Project or the COD lists a sample in its space group.", "No moments survive from a start with parallel spins.", "The band gap is direct, at the zone-boundary point k = (0.5, 0, 0). Here k is in the reciprocal axes of the conventional cell."]}, "run_times": {"relaxation_and_ground_state": ["The learned potential PET-OMat, first guess at the structure, which DFT may not use (76 atoms): 20 s on 4 vCPUs (AMD EPYC).", "Our DFT code, r²SCAN+rVV10 single point, 2 runs (76 atoms, 18 k-points, spin-polarised): 17 to 21 s each on 16 vCPUs (AMD EPYC).", "Our DFT code, r²SCAN+rVV10 relaxation, 3 runs (76 atoms): from 26 s (8 k-points, 9 steps) to 39 s (18 k-points, 11 steps) on 16 vCPUs (AMD EPYC), summing to 95 s.", "Our DFT code, r²SCAN+rVV10 single point with band energies, 2 runs (76 atoms, 18 k-points): 19 s (bands at 19 k-points) and 28 s (bands at 52 k-points) on 16 vCPUs (AMD EPYC).", "Together these used 49 vCPU-minutes."]}}